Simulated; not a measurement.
{"formula": "Mg3Zn8In", "space_group": "P3m1", "property": "relaxed structure and formation energy", "method": {"name": "r²SCAN", "program": "dft", "known_error": "On alloys and other crystals with few anions or none in our tests, it missed measured formation enthalpies by 0.05 eV per atom and volumes by 1.5% on average. Its competing phases and elements may have used any of our builds. Put on one zero, their energies agreed within 0.13 meV per atom in nine of ten, but about one magnetic run in fifty ended in another state."}, "notes": ["A learned potential took the relaxation's first steps, and DFT finished it. No distortion of lower symmetry was looked for, except any that an order of spins or orbitals brings, so the crystal may be unstable against one.", "The hull is built from a list of measured and predicted phases of these elements, in the same method. Most of those were relaxed by a learned potential and then loosely by DFT, which in a few left the potential's cell as it was.", "The states at the Fermi level are averaged over about 0.1 eV.", "A label such as Mg1 counts that element's sites, in the structure's order.", "The formation energy is relative to hcp Mg, hcp Zn and tetragonal In.", "Our list of phases has no other structure of this formula, so none was compared."], "values": {"formation_energy_eV_per_atom": -0.098, "energy_above_hull_meV_per_atom": 29, "cohesive_energy_eV_per_atom": 1.71, "band_gap_eV": 0.0, "states_at_fermi_level_per_eV_per_atom": 0.26, "unenhanced_sommerfeld_coefficient_mJ_per_K2_per_mol_of_atoms": 0.61, "density_g_per_cm3": 5.99, "volume_Å3_per_atom": 16.43, "magnetic_order": "none", "dimensions_of_bonding": 3, "is_polar": true, "nearest_neighbours_Å": {"Zn–Zn": 2.54, "Mg–Zn": 2.98, "Zn–In": 3.04}, "neighbours": {"Mg1": "12 Zn (6 at 3.03, 3 at 3.04 and 3 at 3.11 Å), 1 Mg at 3.12 Å and 3 In at 3.19 Å", "Mg2": "12 Zn (6 at 3.01, 3 at 3.03 and 3 at 3.04 Å) and 4 Mg (1 at 3.12 and 3 at 3.17 Å)", "Mg3": "12 Zn (3 at 2.98, 3 at 3.02 and 6 at 3.04 Å), 3 Mg at 3.17 Å and 1 In at 3.21 Å", "Zn1": "6 Zn (3 at 2.56 and 3 at 2.61 Å) and 6 Mg (3 at 3.02 and 3 at 3.04 Å) [icosahedron]", "Zn2": "6 Zn (3 at 2.62 and 3 at 2.66 Å), 3 Mg at 3.04 Å and 3 In at 3.04 Å [icosahedron]", "Zn3": "6 Zn (2 at 2.56, 3 at 2.61 and 1 at 2.62 Å), 5 Mg (1 at 2.98, 2 at 3.01 and 2 at 3.03 Å) and 1 In at 3.09 Å [icosahedron]", "Zn4": "6 Zn at 2.54 to 2.66 Å, 4 Mg (1 at 3.03, 2 at 3.04 and 1 at 3.11 Å) and 2 In at 3.05 Å [icosahedron]", "In": "12 Zn (3 at 3.04, 6 at 3.05 and 3 at 3.09 Å) and 4 Mg (3 at 3.19 and 1 at 3.21 Å)"}, "lowest_mixture_of_other_formulas": [{"formula": "MgZn2", "space_group": "P6_3/mmc", "share_of_atoms": 0.643, "formation_energy_eV_per_atom": -0.165, "structure_is_from": "the Materials Project"}, {"formula": "Mg2Zn11", "space_group": "Pm-3", "share_of_atoms": 0.232, "formation_energy_eV_per_atom": -0.084, "structure_is_from": "the Materials Project"}, {"formula": "ZnIn2", "space_group": "Fm-3m", "share_of_atoms": 0.125, "formation_energy_eV_per_atom": -0.011, "structure_is_from": "Alexandria"}], "energy_above_that_mixture_meV_per_atom": 29}, "structure": {"cell": {"a": 5.171, "c": 8.514}, "sites": [["Mg", "1a", 0, 0, 0], ["Mg", "1a", 0, 0, 0.3664], ["Mg", "1b", "1/3", "2/3", 0.4907], ["Zn", "1c", "2/3", "1/3", 0.4357], ["Zn", "1c", "2/3", "1/3", 0.9346], ["Zn", "3d", 0.4981, 0.5019, 0.1863], ["Zn", "3d", 0.8363, 0.1637, 0.6782], ["In", "1b", "1/3", "2/3", 0.8678]], "relaxed_in": "r²SCAN", "before_relaxation": {"source": "a calculated one from the Alexandria database", "space_group": "P3m1", "cell": {"a": 5.341, "c": 8.394}, "sites": [["Mg", "1a", 0, 0, 0], ["Mg", "1a", 0, 0, 0.3757], ["Mg", "1b", "1/3", "2/3", 0.5], ["Zn", "1c", "2/3", "1/3", 0.4419], ["Zn", "1c", "2/3", "1/3", 0.9387], ["Zn", "3d", 0.4969, 0.5031, 0.1921], ["Zn", "3d", 0.8383, 0.1617, 0.6854], ["In", "1b", "1/3", "2/3", 0.8734]]}}, "notes_on_the_results": {"notes": ["No lower state came from starting with parallel spins."]}, "run_times": {"relaxation_and_ground_state": ["The learned potential PET-MAD, first guess at the structure, which DFT may not use (12 atoms): 9 s on 4 vCPUs (AMD EPYC).", "r²SCAN single point, 5 runs (12 atoms): from 14 s (196 k-points, light settings) to 33 s (576 k-points) on 4 vCPUs (AMD EPYC), summing to 1.9 min.", "r²SCAN relaxation, 2 runs (12 atoms, 4 steps): 8 s (243 k-points) and 15 s (576 k-points) on 16 vCPUs (AMD EPYC).", "r²SCAN single point with band energies (12 atoms, 288 k-points, bands at 173 k-points): 19 s on 16 vCPUs (AMD EPYC).", "Together these used 20 vCPU-minutes."]}}